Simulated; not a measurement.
{"formula": "RuSi", "space_group": "P2_13", "property": "a dopant's or impurity's charge states, levels and formation energy", "of": {"defect": "interstitial Ag"}, "series": ["Guests between the atoms in RuSi (P2_13)", "Ag between the atoms in different crystals"], "results": {"r²SCAN": {"method": {"name": "r²SCAN supercell at one k-point, searched from several starting structures in PBEsol, with more supplied afterwards, corrected for its size, and set against HSE06's band edges, with the energies of the states that are stable or nearly so from a larger supercell of 160 atoms at four k-points", "program": "VASP 6.6.1 for the supercells and the alignment of the band edges, and our DFT code for the host's permittivities, gap in HSE06 and competing phases, with our own scripts for the search, the relaxations and the size correction", "known_error": "As it's run here, against 10 measured levels of interstitials (all in Si or Ge), this method was 0.08 eV off on average, or 7% of the gap (18% at worst), where guessing mid-gap is 27% off. Any that it didn't find in the gap (2) count as at its edge. That passed our mark. As it's run here, against 33 measured levels of 4d and 5d metals on a site (21 in Si or Ge), this method was 0.18 eV off on average, or 14% of the gap (35% at worst), and mostly too high, where guessing mid-gap is 26% off. Any that it didn't find in the gap (5) count as at its edge. That passed our mark. For impurities of all sorts it missed our pass mark in Ge, since it lacked over a fifth of the levels and it often mistook the change from one guest to another: 29 levels were 24% of the gap off on average, and mostly too high. The tests of the method as it's run here weren't blind: the calculation, and our rules for which values count, were refined after results on those cases had been seen, though nothing was fitted to them. Formation energies were checked only for 8 interstitial 3d metals in Si, and were 0.43 eV (16%) from measured ones on average, and mostly too low.", "formation_energies": "They are VASP's, all lowered by 0.12 eV, which is our DFT code's difference from it on single points at a charge of +1, each with its own elements. That is because VASP's PAW files here are lighter."}, "values": {"host_band_gap_in_HSE06_eV": 0.74, "stable_charges": null, "transition_levels": [{"charges": "+1/0", "above_valence_band_eV": null, "below_conduction_band_eV": null}, {"charges": "0/-1", "above_valence_band_eV": 0.69, "below_conduction_band_eV": 0.05}], "formation_energy_with_fermi_level_at_valence_band_top_eV": {"+1": null, "0": 6.82, "-1": 7.51}, "formation_energy_with_fermi_level_in_mid_gap_eV": null, "growth_for_these_energies": {"favours_the_defect": "most", "chemical_potentials_from_elements_at_0_K_eV": {"Ag": 0.0}, "in_equilibrium_with": ["elemental Ag"]}, "unpaired_electrons": {"+1": 0, "0": 1, "-1": 0}}, "bader_charges": {"method": "Bader's partition of r²SCAN's density in our DFT code, on VASP's structures and spins, in units of e. They are usually much smaller than formal charges.", "by_the_cell's_charge": {"+1": {"guest": -0.28, "nearest_neighbours": [{"element": "Ru", "count": 4, "mean_charge": -0.69, "in_the_perfect_crystal": -0.77}, {"element": "Si", "count": 4, "in_the_perfect_crystal": 0.77}]}, "0": {"guest": -0.29, "nearest_neighbours": [{"element": "Ru", "count": 4, "mean_charge": -0.73, "in_the_perfect_crystal": -0.77}, {"element": "Si", "count": 3, "mean_charge": 0.63, "in_the_perfect_crystal": 0.77}]}, "−1": {"guest": -1.19, "nearest_neighbours": [{"element": "Ru", "count": 4, "mean_charge": -0.84, "in_the_perfect_crystal": -0.77}, {"element": "Si", "count": 3, "mean_charge": 1.04, "in_the_perfect_crystal": 0.77}]}}}, "second_code": {"method": "Our DFT code repeated the stable states in r²SCAN as single points on VASP's structures and spins, with its own PAW files and its own energies of the elements. It then searched each for a lower electronic state, with the spin free and the atoms held. The structures, the band edges, any change in a larger supercell and any hydrogen-like estimate are taken from the first calculation, so those aren't checked.", "levels_above_valence_band": {"(0/−1)": {"VASP_eV": 0.69, "difference_as_percent_of_the_gap": -4.7}}, "search_by_charge": {"+1": "It found no state more than 0.05 eV lower.", "0": "It found no state more than 0.05 eV lower.", "−1": "It found no state more than 0.05 eV lower."}}}, "HSE06": {"method": {"name": "HSE06 supercell at one k-point, with the atoms relaxed from where r²SCAN left them after a search in PBEsol, and from the structures that were supplied afterwards, and corrected for its size, with r²SCAN's changes of energy in a larger supercell of 160 atoms at four k-points", "program": "Our DFT code, after the semilocal runs in VASP 6.6.1, with our own scripts for the search, the relaxations and the size correction", "known_error": "As it's run here, against 9 measured levels of interstitials (all in Si or Ge), this method was 0.13 eV off on average, or 12% of the gap (28% at worst), where guessing mid-gap is 26% off. Any that it didn't find in the gap (2) count as at its edge. That missed our pass mark, since it lacked over a fifth of the levels. It gave no value for 1 more. As it's run here, against 33 measured levels of 4d and 5d metals on a site (21 in Si or Ge), this method was 0.12 eV off on average, or 10% of the gap (32% at worst), and mostly too high, where guessing mid-gap is 26% off. Any that it didn't find in the gap (6) count as at its edge. That passed our mark. For impurities of all sorts it missed our pass mark in Ge, since it lacked over a fifth of the levels and it often mistook the change from one guest to another: 30 levels were 24% of the gap off on average, and mostly too high. The tests of the method as it's run here weren't blind: the calculation, and our rules for which values count, were refined after results on those cases had been seen, though nothing was fitted to them."}, "values": {"host_band_gap_eV": 0.74, "stable_charges": null, "transition_levels": [{"charges": "+1/-1", "above_valence_band_eV": null, "below_conduction_band_eV": null}]}}, "DD-RSH-CAM": {"method": {"name": "DD-RSH-CAM supercell at one k-point, with the atoms relaxed from where r²SCAN left them after a search in PBEsol, and from the structures that were supplied afterwards, and corrected for its size, with r²SCAN's changes of energy in a larger supercell of 160 atoms at four k-points", "program": "Our DFT code, after the semilocal runs in VASP 6.6.1, with our own scripts for the search, the relaxations and the size correction", "known_error": "As it's run here, against 9 measured levels of interstitials (all in Si or Ge), this method was 0.23 eV off on average, or 20% of the gap (54% at worst), and mostly too high, where guessing mid-gap is 26% off. Any that it didn't find in the gap (2) count as at its edge. That missed our pass mark, since it lacked over a fifth of the levels. It gave no value for 1 more. As it's run here, against 31 measured levels of 4d and 5d metals on a site (21 in Si or Ge), this method was 0.17 eV off on average, or 13% of the gap (32% at worst), and mostly too high, where guessing mid-gap is 25% off. Any that it didn't find in the gap (6) count as at its edge. That passed our mark. It gave no value for 2 more. For impurities of all sorts it missed our pass mark in Ge, since it lacked over a fifth of the levels and it often mistook the change from one guest to another: 30 levels were 23% of the gap off on average, and mostly too high. The tests of the method as it's run here weren't blind: the calculation, and our rules for which values count, were refined after results on those cases had been seen, though nothing was fitted to them."}, "values": {"host_band_gap_eV": 0.47, "stable_charges": null, "transition_levels": [{"charges": "+1/-1", "above_valence_band_eV": null, "below_conduction_band_eV": null}]}}}, "explaining_quantities": {"about": "These are for the first supercell, and the charges that came out stable, except those whose energy is only an estimate. Each functional relaxes from the last one's structure, and stops once it's predicted to gain under 8 meV more (16 in r²SCAN, after its first step), so distances may be a few hundredths of an Å off its own minimum, or still the last one's. One k-point can split bonds that should be equal, by as much as 6% for a soft centre in a narrow gap, and so a splitting of that size doesn't show a real distortion. A guest's move off its site may be false too. Orbitals are Kohn–Sham ones at the supercell's one k-point, which misses the band edges, and count from that functional's own valence-band top with no correction for the cell's charge, so they aren't transition levels. The nearest atoms needn't all be bonded.", "host_band_edges_on_r²SCAN's_structure_with_the_mean_potentials_aligned": {"r²SCAN": {"valence_band_top_eV": 0.0, "conduction_band_bottom_eV": 0.29}, "HSE06": {"valence_band_top_eV": -0.31, "conduction_band_bottom_eV": 0.43}}, "host_static_permittivity_in_r²SCAN_principal_values": [49.6, 49.6, 49.6], "r²SCAN": {"moments_and_shares": "within VASP's atomic spheres", "by_charge": {"+1": {"is_settled": false, "nearest_atoms_Å": {"Si": [2.28, 2.71, 2.73, 2.75], "Ru": [2.5, 2.54, 2.6, 2.71, 2.79, 2.8, 2.83]}, "largest_move_of_a_host_atom_Å": 1.97, "the_cell's_moment_μB": 0, "highest_filled_orbital": {"eV": -0.04, "percent_on_the_guest": 2}, "lowest_empty_orbital": {"eV": 0.19, "percent_on_the_guest": 0}}, "0": {"is_settled": false, "nearest_atoms_Å": {"Si": [2.28, 2.66, 2.72, 2.79], "Ru": [2.52, 2.55, 2.61, 2.7, 2.81, 2.81, 2.85]}, "largest_move_of_a_host_atom_Å": 1.99, "the_cell's_moment_μB": 1, "moment_on_the_guest_μB": 0.0, "highest_filled_orbital": {"eV": 0.08, "percent_on_the_guest": 1}, "lowest_empty_orbital": {"eV": 0.18, "percent_on_the_guest": 0}}, "-1": {"is_settled": false, "nearest_atoms_Å": {"Si": [2.19, 2.19, 2.19], "Ru": [2.46, 2.62, 2.64, 2.64]}, "largest_move_of_a_host_atom_Å": 0.55, "the_cell's_moment_μB": 0, "highest_filled_orbital": {"eV": 0.1, "percent_on_the_guest": 0}, "lowest_empty_orbital": {"eV": 0.29, "percent_on_the_guest": 0}}}}, "HSE06": {"moments_and_shares": "Hirshfeld's and Voronoi's, in our DFT code", "by_charge": {"+1": {"is_settled": false, "nearest_atoms_Å": {"Si": [2.27, 2.73, 2.74, 2.77], "Ru": [2.49, 2.55, 2.58, 2.71, 2.79, 2.8]}, "largest_move_of_a_host_atom_Å": 1.96, "the_cell's_moment_μB": 0, "highest_filled_orbital": {"eV": -0.13, "percent_on_the_guest": 2}, "lowest_empty_orbital": {"eV": 0.62, "percent_on_the_guest": 1}}, "-1": {"is_settled": false, "nearest_atoms_Å": {"Si": [2.27, 2.66, 2.74, 2.81, 2.83], "Ru": [2.52, 2.57, 2.63, 2.72, 2.8]}, "largest_move_of_a_host_atom_Å": 1.97, "the_cell's_moment_μB": 0, "highest_filled_orbital": {"eV": 0.04, "percent_on_the_guest": 1}, "lowest_empty_orbital": {"eV": 0.66, "percent_on_the_guest": 0}}}}, "DD-RSH-CAM": {"moments_and_shares": "Hirshfeld's and Voronoi's, in our DFT code", "by_charge": {"+1": {"is_settled": false, "nearest_atoms_Å": {"Si": [2.28, 2.73, 2.74, 2.76], "Ru": [2.5, 2.55, 2.6, 2.72, 2.8, 2.8, 2.84]}, "largest_move_of_a_host_atom_Å": 1.97, "the_cell's_moment_μB": 0, "highest_filled_orbital": {"eV": -0.1, "percent_on_the_guest": 2}, "lowest_empty_orbital": {"eV": 0.34, "percent_on_the_guest": 0}}, "-1": {"is_settled": false, "nearest_atoms_Å": {"Si": [2.28, 2.67, 2.72, 2.8], "Ru": [2.53, 2.56, 2.62, 2.71, 2.82, 2.83]}, "largest_move_of_a_host_atom_Å": 1.99, "the_cell's_moment_μB": 2, "moment_on_the_guest_μB": -0.01, "highest_filled_orbital": {"eV": 0.03, "percent_on_the_guest": 0}, "lowest_empty_orbital": {"eV": 0.41, "percent_on_the_guest": 0}}}}}, "structure": {"host": {"relaxed_in": "r²SCAN", "relaxed_by": "our DFT code", "cell": {"a": 4.705}, "sites": [["Ru", "4a", 0.1206, 0.1206, 0.1206], ["Si", "4a", 0.4124, 0.4124, 0.4124]], "starting_structure": "a calculated one from the Materials Project"}, "defect_in_r²SCAN": {"supercell_vectors_Å": [[0.0, -4.705, -9.41], [-9.41, 0.0, 4.705], [-4.705, 9.41, 0.0]], "the_16_nearest_atoms_from_the_guest_by_charge_Å": {"+1, not settled": [["Si", 0.04, 1.8, 1.39], ["Ru", -1.05, 0.21, -2.26], ["Ru", 0.18, -2.36, -0.92], ["Ru", 1.55, -1.28, 1.64], ["Ru", -2.29, 1.43, 0.25], ["Si", -2.35, -1.15, -0.73], ["Si", 2.32, -1.27, -0.68], ["Si", -0.79, -2.07, 1.62], ["Ru", 2.43, 1.32, 0.38], ["Ru", 0.12, 2.64, -0.91], ["Ru", -1.0, 0.09, 2.64], ["Si", 1.43, 1.09, -2.22], ["Si", 1.64, 0.86, 2.71], ["Ru", 1.35, -1.11, -3.24], ["Si", -0.86, -2.04, -3.08], ["Ru", -3.37, -1.0, 1.47]], "0, not settled": [["Si", 0.07, -1.78, -1.42], ["Ru", -1.02, -0.21, 2.29], ["Ru", 0.17, 2.37, 0.94], ["Ru", 1.56, 1.27, -1.66], ["Si", -2.27, 1.17, 0.73], ["Ru", -2.28, -1.41, -0.29], ["Si", 2.31, 1.27, 0.66], ["Si", -0.74, 2.11, -1.66], ["Ru", 2.45, -1.3, -0.41], ["Ru", 0.17, -2.66, 0.88], ["Ru", -0.94, -0.04, -2.69], ["Si", 1.44, -1.09, 2.21], ["Si", 1.68, -0.84, -2.75], ["Ru", 1.4, 1.13, 3.23], ["Ru", -3.28, 1.1, -1.49], ["Si", -0.82, 2.04, 3.1]], "-1, not settled": [["Si", 1.36, 1.7, -0.13], ["Si", -1.71, -0.16, -1.35], ["Si", 0.15, -1.37, 1.7], ["Ru", 1.43, -1.44, -1.39], ["Ru", -1.15, 2.36, -0.1], ["Ru", 0.16, 1.15, 2.37], ["Ru", -2.37, -0.18, 1.16], ["Ru", 0.22, 1.12, -2.49], ["Ru", -1.12, -2.51, -0.19], ["Ru", 2.49, -0.21, 1.16], ["Si", -2.09, 2.05, 2.11], ["Si", 0.3, -1.1, -3.45], ["Si", 3.47, -0.31, -1.05], ["Si", 1.09, -3.48, -0.28], ["Si", -3.62, 1.31, -0.21], ["Si", 0.25, 3.62, 1.33]]}}}, "notes": {"on all the methods": ["Charges from +3 to −1 were calculated, in a supercell of 72 atoms whose images lie 10.5 Å apart. There, at one mean-value k-point, away from Γ, VASP relaxed 105 defect structures with PBEsol, and then, with r²SCAN, the best at each charge that the defect held. A relaxation stops, often at its first step in the second functional, once it is predicted to gain under 4 meV more in the first or 8 meV in the second (16 after its first step), and that gain is counted. One that runs out of steps may have up to 50 meV left. The size correction (after Kumagai and Oba) uses a static permittivity of 50. Across a direct gap of only 0.43 eV that permittivity may be too large, and so the correction too small. Of the structures in PBEsol, 72 began from random places, at charges of +1, 0 and −1, and 13 of these came to no usable end. An earlier best structure at each such charge was also relaxed further in PBEsol, towards a tolerance of 0.2 meV. Where PBEsol left other forms near the best there, the lowest few were relaxed in r²SCAN too. Last, three in PBEsol began from the best structure of a nearby charge. That stage, with its finds carried to nearby charges, lowered the first supercell's own state by 0.24 eV at +1. Since the first supercell's size can decide between close structures, one more of them, at a charge of −1, was relaxed in r²SCAN in a larger one too. No clearly lower state came of that. After all that, two more structures were supplied, since other runs of ours suggested a lower state or a further stable charge. At 0 and −1 there were two that we had reached by relaxations, at this charge or others, from a structure that our searches by DFT had found for another guest in this crystal. Each was relaxed in r²SCAN in the first supercell and, if it was sound there, in the larger one, which decides. That lowered r²SCAN's own state by 0.19 eV at 0. At −1 it came to no usable end in r²SCAN. Each form that we had reached so was also tried in PBEsol at any nearby charge where it seemed promising, and only the best were supplied.", "But for what was supplied, only its likeliest places and some random ones were calculated, so a lower one may have been missed.", "A guest that takes a host atom's site, and leaves that atom between the others, can count as this defect too, but the search often misses such forms. The values aren't compared with those of the two as separate defects, which may cost less.", "Only the nearest neighbours are listed, so longer bonds may be left out.", "Every value leaves out spin–orbit coupling, which in r²SCAN narrows the host's gap by 0.07 eV (25%).", "The host was relaxed with its symmetry kept. On a coarser k-mesh that both codes took, VASP's gap with the supercell's PAW files differs from our DFT code's in HSE06 by −0.002 eV (−0.3%), and in DD-RSH-CAM by −0.002 eV (−0.4%).", "DD-RSH-CAM's share of exact exchange comes from the electronic permittivity in r²SCAN, and wasn't made self-consistent. Fitted to the screening in the random-phase approximation on r²SCAN's bands, its inverse range is 1.54 Å⁻¹.", "The search can still miss a lower structure. In 91 settled defects of a random sample, twelve further random starting structures at each charge that they held lowered the least energy at some Fermi level by over 0.1 eV in 11, in r²SCAN's first supercell. The median of those falls was 0.4 eV (17% of the gap), and the largest 1.9 eV. Counting unstable charges too, 27 of 424 states fell by over 0.1 eV. This record's search had one more round than was tested there, and how often that still misses a structure wasn't measured.", "At a charge of +1, the search's last stage replaced its earlier state, for a gain of under 0.5 eV. That earlier state could still be the lower in a larger supercell or a hybrid.", "To scale any error here, 0.1 eV is 13% of this crystal's gap in HSE06. The tests and other runs of ours that the methods' notes cite mostly used earlier builds of the programs."], "on r²SCAN": ["Aligned by the mean electrostatic potential, HSE06's valence-band top lies 0.31 eV below r²SCAN's, and its conduction-band bottom 0.14 eV above r²SCAN's, whose gap is 0.29 eV with the supercell's settings. Unless it is said below, a deep level stays put while those edges move, so its depth changes by that edge's shift.", "With r²SCAN, VASP also relaxed the states that are stable or nearly so in a larger supercell, of 160 atoms whose images lie 14.1 Å apart, and corrected them likewise. That changed their energies by −0.07 eV at +1, +0.08 eV at 0 and −0.07 eV at −1. In that cell they and the perfect crystal were last relaxed with four k-points in place of one, which by itself changed their energies by up to 0.02 eV. The results include those changes, while the structures and the relaxation that follows a capture are the first cell's. Any other charge takes the change of the nearest one that was repeated. Counting from the valence-band top, the first cell alone gave (+1/0) at 0.32 eV. Not all of that is settled. A still larger cell might move (+1/0) and (0/−1) by up to as much again, either way.", "At a charge of +1, it has 4 Si at 2.28 to 2.75 Å and 4 Ru at 2.50 to 2.71 Å, and one Si atom has moved 2.0 Å away from it. At a charge of 0, with one unpaired electron and 46% of the atoms' spin on three Ru, it has 3 Si at 2.28 to 2.72 Å and 4 Ru at 2.52 to 2.70 Å, and one Si atom has moved 2.0 Å away from it. At a charge of −1, it has 3 Si at 2.19 Å and 4 Ru at 2.46 to 2.64 Å.", "The following capture's numbers are only for information, and aren't settled, since the energy of one of its two charges isn't. At a charge of 0 the defect can capture a hole from the valence-band top, which frees 0.47 eV. Its luminescence isn't settled, since with the atoms held the charge of +1 came out below its relaxed state, so these numbers are only for information. The relaxation is −0.06 eV within the cell, and −0.06 eV with the correction for its size, which would put the emission's peak at 0.52 eV.", "Where Ag has a partly filled d or f shell, its levels are less sure, since r²SCAN misplaces such a shell.", "At a charge of +1 the search missed a lower structure, that of the next charge, so its energy and levels aren't settled. That charge may be the lowest in mid-gap, so the energy there isn't settled.", "These numbers aren't settled, and are only for information. The charges that came out stable are +1, 0 and −1. With the Fermi level at the valence-band top, the formation energy came out at 6.35 eV at a charge of +1. Counted from the valence-band top, the runs put the level (+1/0) at 0.47 eV. In mid-gap the formation energy came out at 6.72 eV.", "The level (0/−1) lies inside r²SCAN's own conduction band, and would leave the gap if it moved with that edge to HSE06's. The level (0/−1) lies so near the conduction-band bottom that the charge −1 may not be stable.", "The chemical potentials rest on energies at 0 K in r²SCAN, by our DFT code, of the elements, the host and any competing phases, each relaxed within its symmetry and searched for lower magnetic states in small cells. Those phases were picked from lists of known and predicted crystals by earlier calculations and learned potentials' estimates, so one may have been missed. Unmeasured cells that seem to be only the host with a little of the guest weren't counted.", "At a charge of +1 and 0 it has in effect taken one Si's site in the first supercell, so the atom without a site is the host's."], "on HSE06": ["Our DFT code then relaxed the perfect cell and five of the defect's structures in HSE06, on the same lattice. The perfect cell's atoms moved by up to 0.02 Å, which gained 0.09 eV, and the defect's structures were given the same moves beforehand. The valence-band top and the gap of 0.74 eV are HSE06's by our DFT code for the crystal's own cell, whose atoms were relaxed likewise, but on a k-mesh and with its symmetry kept. That hardly changed the gap.", "The study in r²SCAN has these doubts. At a charge of +1 the search missed a lower structure, that of the next charge, so its energy and levels aren't settled. That charge may be the lowest in mid-gap, so the energy there isn't settled. The hybrid started only from what was supplied, and from that study's structures, so a level beside a charge of +1 isn't settled here either.", "At each structure's end our DFT code searched for a lower electronic state, with the net spin free. The atoms were held in that search, so it can miss a state that is lower only once they have moved. For the states that count it found none more than 0.03 eV lower.", "Last, this hybrid relaxed the defect straight from each supplied structure. At −1 that gave the state that counts, whose gain on relaxing is from there. At 0 that gave no clearly lower state that is counted.", "With r²SCAN, VASP also relaxed the states that are stable or nearly so in a larger supercell, of 160 atoms whose images lie 14.1 Å apart, and corrected them likewise. That changed their energies by −0.07 eV at +1, +0.08 eV at 0 and −0.07 eV at −1. In that cell they and the perfect crystal were last relaxed with four k-points in place of one, which by itself changed their energies by up to 0.02 eV. HSE06 wasn't run in that cell, and its energies at those charges are given the same changes. A still larger cell might move a level by up to as much again, either way. Any other charge takes the change of the nearest one that was repeated. But the hybrid's state takes −0.09 eV at 0 instead, which is r²SCAN's change for another of its structures or spins.", "As the Fermi level rises through the gap, the defect's charge seems to go from +1 to −1. (+1/−1) isn't settled, and came out 0.29 eV above the valence-band top and 0.45 eV below the conduction-band bottom. It takes more than one electron at once, but there the charge 0 lies 0.04 eV higher, so near that a negative U isn't shown.", "Counting from the valence-band top, the study from r²SCAN's energies, in the same gap, has (+1/0) at 0.47 eV; (0/−1) at 0.69 eV. Not all of that study's levels are settled.", "At a charge of +1, it has 4 Si at 2.27 to 2.77 Å and 4 Ru at 2.49 to 2.71 Å, and one Si atom has moved 2.0 Å away from it. At a charge of −1, it has 3 Si at 2.27 to 2.74 Å and 4 Ru at 2.52 to 2.72 Å, and one Si atom has moved 2.0 Å away from it.", "The defect's own relaxation in HSE06 gained 0.04 eV at +1, 0.05 eV at 0 and 0.28 eV at −1.", "The following capture's numbers are only for information, and aren't settled, since one of its two states isn't counted as stable. At a charge of +1 the defect can capture an electron from the conduction-band bottom, which frees 0.41 eV. The atoms then rearrange, by 20.4 amu^½ Å in mass-weighted distance, and give 0.05 eV to phonons, so the emission peaks at 0.36 eV. An atom moves by 1.5 Å or more, even to the nearest copy of the final structure. They relax too little within the cell for the phonons' energy to be told from noise, but by a classical estimate the band is 0.12 eV wide at half its height at 300 K. As it came, that energy is 47 meV, for a Huang–Rhys factor of 1.0, which is only for information. The two states' parabolas cross 0.65 eV up, which is the classical barrier to capture without light. Any error in HSE06's gap passes into these energies. This capture is at the level (+1/0), 0.34 eV above the valence-band top and 0.41 eV below the conduction-band bottom. That isn't among the levels above, since the state at a charge of 0 misses being stable by 0.04 eV where it comes nearest. In that state, with one unpaired electron and 64% of the atoms' spin on three Ru, it has 3 Si at 2.18 Å and 4 Ru at 2.46 to 2.63 Å. The guest has a host atom's site at a charge of +1 but not at 0, so the zero-phonon line and any relaxation energy include that rearrangement, which a capture may not bring about.", "Where Ag has a partly filled d or f shell, its levels are less sure, since its starting structures and spins come mostly from semilocal functionals, and a hybrid too can misplace such a shell.", "At a charge of +1 and −1 it has in effect taken one Si's site in the first supercell, so the atom without a site is the host's."], "on DD-RSH-CAM": ["Our DFT code then relaxed the perfect cell and five of the defect's structures in DD-RSH-CAM, on the same lattice. The perfect cell's atoms moved by up to 0.01 Å, which gained 0.03 eV, and the defect's structures were given the same moves beforehand. The valence-band top and the gap of 0.47 eV are DD-RSH-CAM's by our DFT code for the crystal's own cell, whose atoms were relaxed likewise, but on a k-mesh and with its symmetry kept. That hardly changed the gap. DD-RSH-CAM's share of exact exchange falls from 100% at short range to 3% at long range, which is the inverse of the crystal's electronic permittivity, and is half way between at 0.3 Å. Where a band edge is made of d levels whose shell isn't full, DD-RSH-CAM's gap can be far too wide: by 1 to 3 eV in the monoxides from MnO to NiO (Liu et al., 2020, J. Phys.: Condens. Matter 32, 015502). In our tests it is 0.7 eV too wide in TiO₂, whose shell is empty, and in LiCoO₂, whose cobalt has no moment, it is 6.5 eV where HSE06 gives 4.2.", "The study in r²SCAN has these doubts. At a charge of +1 the search missed a lower structure, that of the next charge, so its energy and levels aren't settled. That charge may be the lowest in mid-gap, so the energy there isn't settled. The hybrid started only from what was supplied, and from that study's structures, so a level beside a charge of +1 isn't settled here either.", "At each structure's end our DFT code searched for a lower electronic state, with the net spin free. The atoms were held in that search, so it can miss a state that is lower only once they have moved. At a charge of −1 the state that counts is that search's, with two unpaired electrons, and lies 0.15 eV below the state with no net spin from which the search began, which is part of its gain on relaxing.", "Last, this hybrid relaxed the defect straight from each supplied structure. At 0 and −1 that gave the state that counts, whose gain on relaxing is from there.", "With r²SCAN, VASP also relaxed the states that are stable or nearly so in a larger supercell, of 160 atoms whose images lie 14.1 Å apart, and corrected them likewise. That changed their energies by −0.07 eV at +1, +0.08 eV at 0 and −0.07 eV at −1. In that cell they and the perfect crystal were last relaxed with four k-points in place of one, which by itself changed their energies by up to 0.02 eV. DD-RSH-CAM wasn't run in that cell, and its energies at those charges are given the same changes. A still larger cell might move a level by up to as much again, either way. Any other charge takes the change of the nearest one that was repeated.", "As the Fermi level rises through the gap, the defect's charge seems to go from +1 to −1. (+1/−1) isn't settled, and came out 0.11 eV above the valence-band top and 0.35 eV below the conduction-band bottom. It takes more than one electron at once, but there the charge 0 lies 0.06 eV higher, so near that a negative U isn't shown.", "Counting from the valence-band top, the study from r²SCAN's energies, in HSE06's gap of 0.7 eV, has (+1/0) at 0.47 eV; (0/−1) at 0.69 eV. That puts (+1/0) 0.28 eV and (0/−1) 0.05 eV below HSE06's conduction-band bottom. Not all of that study's levels are settled.", "At a charge of +1, it has 4 Si at 2.28 to 2.76 Å and 4 Ru at 2.50 to 2.72 Å, and one Si atom has moved 2.0 Å away from it. At a charge of −1, with two unpaired electrons, it has 3 Si at 2.28 to 2.72 Å and 4 Ru at 2.53 to 2.71 Å, and one Si atom has moved 2.0 Å away from it.", "The defect's own relaxation in DD-RSH-CAM gained 0.03 eV at +1, 0.06 eV at 0 and 0.18 eV at −1.", "The following capture's numbers are only for information, and aren't settled, since one of its two states isn't counted as stable. At a charge of +1 the defect can capture an electron from the conduction-band bottom, which frees 0.29 eV. Its luminescence isn't settled, since in one parabola the forces would account for under half of the relaxation within the cell (as where a bond forms or breaks, or more rarely where one k-point sets the two states' unlike orientations apart in energy), so these numbers are only for information. The atoms then move, by 3.7 amu^½ Å in mass-weighted distance, and give 0.20 eV to phonons, so the emission peaks at 0.10 eV. By the forces that set off that motion, the phonons' mean energy is 16 meV, and so the Huang–Rhys factor is 12. That makes the band 0.13 eV wide at half its height in the cold, and 0.24 eV at 300 K. The two states' parabolas cross 0.01 eV up, which is the classical barrier to capture without light. Any error in DD-RSH-CAM's gap passes into these energies. The two charges' structures weren't found in matching places and orientations, and copies that are alike in the crystal can differ in energy in this supercell at its one k-point. So the final state was relaxed again from its copy nearest the initial structure, and ended 0.12 eV higher. The relaxation above is to the state as first found, and is unsure by at least that difference, which is 59% of it. This capture is at the level (+1/0), 0.17 eV above the valence-band top and 0.29 eV below the conduction-band bottom. That isn't among the levels above, since the state at a charge of 0 misses being stable by 0.06 eV where it comes nearest. In that state, with one unpaired electron and 62% of the atoms' spin on three Ru, it has 3 Si at 2.28 to 2.73 Å and 4 Ru at 2.52 to 2.71 Å, and one Si atom has moved 2.0 Å away from it.", "Where Ag has a partly filled d or f shell, its levels are less sure, since its starting structures and spins come mostly from semilocal functionals, and a hybrid too can misplace such a shell.", "At a charge of +1 and −1 it has in effect taken one Si's site in the first supercell, so the atom without a site is the host's."]}, "run_times": ["HSE06 single point, with a search for lower states, in our DFT code, 2 runs (72 to 73 atoms): 328 to 1,066 s each on 8 vCPUs (AMD EPYC, Intel Xeon).", "HSE06 relaxation, with a search for lower states, in our DFT code, 5 runs (72 to 73 atoms): 187 to 2,992 s each on 8 vCPUs (AMD EPYC).", "HSE06 band edges of the host in our DFT code (8 atoms): 9 s on 16 vCPUs (AMD EPYC).", "HSE06 relaxation of the host's own cell in our DFT code (8 atoms): 15 s on 8 vCPUs (AMD EPYC).", "HSE06 band edges of the host in our DFT code (8 atoms): 16 s on 8 vCPUs (Intel Xeon).", "DD-RSH-CAM single point, with a search for lower states, in our DFT code (72 atoms): 441 s on 8 vCPUs (AMD EPYC).", "DD-RSH-CAM relaxation, with a search for lower states, in our DFT code, 4 runs (72 to 73 atoms): 166 to 2,062 s each on 8 vCPUs (AMD EPYC, Intel Xeon).", "DD-RSH-CAM band edges of the host in our DFT code (8 atoms): 11 s on 16 vCPUs (AMD EPYC).", "DD-RSH-CAM relaxation of the host's own cell in our DFT code (8 atoms): 20 s on 8 vCPUs (AMD EPYC).", "DD-RSH-CAM band edges of the host in our DFT code (8 atoms): 23 s on 8 vCPUs (AMD EPYC).", "HSE06 relaxation, with a search for lower states, in our DFT code, 2 runs (73 atoms): 26 to 28 s each on one H100.", "DD-RSH-CAM relaxation, with a search for lower states, in our DFT code, 3 runs (73 atoms): 34 to 42 s each on one H100.", "DD-RSH-CAM single point, with a search for lower states, in our DFT code (73 atoms): 27 s on one H100.", "HSE06 single point of a reference in our DFT code (1 atoms): 16 s on 8 vCPUs (Intel Xeon).", "r²SCAN single point, with a search for lower states, in our DFT code, 4 runs (72 to 73 atoms): 99 to 452 s each on 8 vCPUs (AMD EPYC, AMD EPYC 9755, Intel Xeon).", "r²SCAN single point of a reference in our DFT code (1 atoms): 4 s on 8 vCPUs (AMD EPYC)."]}